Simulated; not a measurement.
{"formula": "CaFeV(P2O7)2", "space_group": "P1", "property": "electric field gradients and quadrupole couplings", "method": {"name": "r²SCAN+U (U = 2.5 eV on Fe and 1 eV on V)", "program": "dft", "known_error": "In our tests on 74 crystals, none a known magnet or with a U, 83 quadrupole couplings lay typically 10% from the measured ones, but small ones can be far off, and in four salts with nearly degenerate d orbitals Fe's Mössbauer splittings were mostly 1.6 to 3 times too large."}, "notes": ["The gradients are for atoms at rest. Vzz is the tensor's principal value of largest size. A coupling is the size of eQVzz/h, for the isotope's tabulated quadrupole moment Q (Stone, IAEA, INDC(NDS)-0833, 2021). A site's number counts its element's sites in the structure's order.", "The gradients are those of the magnetic state, whose order, uneven filling of the orbitals or slight distortion can give a site a gradient or an asymmetry that the structure's symmetry forbids. Where it makes a site's atoms differ, the largest is given. An NQR line leaves out the hyperfine field of that order, which would split it.", "The remaining notes are on the crystal's structure and ground state.", "In our tests on oxides, the gap in r²SCAN with a U missed measured ones by 0.5 eV on average, and was about as often too wide as too narrow.", "r²SCAN+U can choose the wrong magnetic order, or give one to a crystal that really has none."], "caution": "The crystal's structure or ground state is in some doubt; see the notes after the results.", "values": {"sites": {"Ca": {"Vzz_1e21_V_per_m2": 4.22, "asymmetry": 0.73, "isotope": "43Ca", "quadrupole_coupling_size_MHz": 4.16, "highest_NQR_line_MHz": 0.842}, "Fe": {"Vzz_1e21_V_per_m2": -2.3, "asymmetry": 0.74}, "V": {"Vzz_1e21_V_per_m2": -6.45, "asymmetry": 0.33, "Vzz_axis": "at 76° to its shortest bond (to O)", "isotope": "51V", "quadrupole_coupling_size_MHz": 8.11, "highest_NQR_line_MHz": 1.72}, "P1": {"Vzz_1e21_V_per_m2": 4.88, "asymmetry": 0.54}, "P2": {"Vzz_1e21_V_per_m2": 7.09, "asymmetry": 0.58}, "P3": {"Vzz_1e21_V_per_m2": 4.59, "asymmetry": 0.54}, "P4": {"Vzz_1e21_V_per_m2": 7.23, "asymmetry": 0.03}, "O1": {"Vzz_1e21_V_per_m2": 12.0, "asymmetry": 0.64, "isotope": "17O", "quadrupole_coupling_size_MHz": 7.41, "highest_NQR_line_MHz": 2.08}, "O2": {"Vzz_1e21_V_per_m2": 9.42, "asymmetry": 0.34, "isotope": "17O", "quadrupole_coupling_size_MHz": 5.83, "highest_NQR_line_MHz": 1.71}, "O3": {"Vzz_1e21_V_per_m2": 9.69, "asymmetry": 0.11, "isotope": "17O", "quadrupole_coupling_size_MHz": 6.0, "highest_NQR_line_MHz": 1.8}, "O4": {"Vzz_1e21_V_per_m2": 9.4, "asymmetry": 0.47, "isotope": "17O", "quadrupole_coupling_size_MHz": 5.82, "highest_NQR_line_MHz": 1.68}, "O5": {"Vzz_1e21_V_per_m2": 9.07, "asymmetry": 0.15, "isotope": "17O", "quadrupole_coupling_size_MHz": 5.61, "highest_NQR_line_MHz": 1.68}, "O6": {"Vzz_1e21_V_per_m2": 13.2, "asymmetry": 0.44, "isotope": "17O", "quadrupole_coupling_size_MHz": 8.18, "highest_NQR_line_MHz": 2.37}, "O7": {"Vzz_1e21_V_per_m2": 9.06, "asymmetry": 0.29, "isotope": "17O", "quadrupole_coupling_size_MHz": 5.61, "highest_NQR_line_MHz": 1.65}, "O8": {"Vzz_1e21_V_per_m2": 8.82, "asymmetry": 0.59, "isotope": "17O", "quadrupole_coupling_size_MHz": 5.46, "highest_NQR_line_MHz": 1.55}, "O9": {"Vzz_1e21_V_per_m2": 8.99, "asymmetry": 0.12, "isotope": "17O", "quadrupole_coupling_size_MHz": 5.56, "highest_NQR_line_MHz": 1.66}, "O10": {"Vzz_1e21_V_per_m2": 9.52, "asymmetry": 0.11, "isotope": "17O", "quadrupole_coupling_size_MHz": 5.9, "highest_NQR_line_MHz": 1.76}, "O11": {"Vzz_1e21_V_per_m2": 8.66, "asymmetry": 0.37, "isotope": "17O", "quadrupole_coupling_size_MHz": 5.36, "highest_NQR_line_MHz": 1.57}, "O12": {"Vzz_1e21_V_per_m2": 8.94, "asymmetry": 0.02, "isotope": "17O", "quadrupole_coupling_size_MHz": 5.53, "highest_NQR_line_MHz": 1.66}, "O13": {"Vzz_1e21_V_per_m2": 10.6, "asymmetry": 0.18, "isotope": "17O", "quadrupole_coupling_size_MHz": 6.57, "highest_NQR_line_MHz": 1.96}, "O14": {"Vzz_1e21_V_per_m2": 8.9, "asymmetry": 0.54, "isotope": "17O", "quadrupole_coupling_size_MHz": 5.51, "highest_NQR_line_MHz": 1.57}}}, "structure": {"cell": {"a": 4.868, "b": 7.059, "c": 8.245, "alpha": 88.1, "beta": 89.58, "gamma": 69.76}, "sites": [["Ca", "1a", 0.1931, -0.0391, -0.0016], ["Fe", "1a", 0.914, 0.4518, 0.13], ["V", "1a", 0.4863, 0.8822, 0.6069], ["P", "1a", 0.0944, 0.6364, 0.7906], ["P", "1a", 0.3042, 0.6729, 0.3035], ["P", "1a", 0.4949, 0.244, 0.8979], ["P", "1a", 0.9003, 0.079, 0.3955], ["O", "1a", 0.0861, 0.9059, 0.2682], ["O", "1a", 0.0938, 0.0695, 0.5401], ["O", "1a", 0.1175, 0.5421, 0.294], ["O", "1a", 0.2999, 0.2518, 0.0471], ["O", "1a", 0.2821, 0.7714, 0.7794], ["O", "1a", 0.315, 0.4123, 0.7683], ["O", "1a", 0.4447, 0.6673, 0.4642], ["O", "1a", 0.5071, 0.6539, 0.1551], ["O", "1a", 0.5414, 0.0448, 0.8172], ["O", "1a", 0.6345, 1.0248, 0.4386], ["O", "1a", 0.7786, 0.2731, 0.9438], ["O", "1a", 0.8699, 0.6789, 0.6586], ["O", "1a", 0.8301, 0.266, 0.2866], ["O", "1a", 0.973, 0.6528, 0.9632]], "relaxed_in": "r²SCAN+U (U = 2.5 eV on Fe and 1 eV on V)", "starting_structure": "a calculated one from the Alexandria database"}, "ground_state": {"method": "r²SCAN+U", "program": "dft", "energy_above_hull_meV_per_atom": 27, "magnetic_order": "ferrimagnetic", "kind_of_order_is_decided_in_this_method": false}, "notes_on_the_results": {"notes": ["By Löwdin's projections, V's d orbitals hold 3.14 electrons, and dxy + dx²−y² − (dxz + dyz)/2 − dz² is −0.64, with z along the axis of Vzz. These counts move charge from anions to cations, so they compare only between sites with like neighbours, and to about 0.03 electron. A positive imbalance makes Vzz more positive, but uneven p orbitals, which aren't counted, often outweigh it.", "The remaining notes are on the crystal's structure and ground state.", "The crystal's relaxation moved far from the starting structure.", "Another structure of this formula, one from the Materials Project in space group P1 too but with its atoms arranged differently, lies 8 meV per atom below the crystal.", "The magnetic order is undecided, since the lowest states are too close to rank with confidence.", "The electrons with a U may settle in several states, and this is the lowest that a search found in this cell."]}, "run_times": {"this_property": ["r²SCAN+U single point with electric field gradients (21 atoms, 160 k-points, spin-polarised): 88 s on 16 vCPUs (AMD EPYC).", "r²SCAN+U single point (21 atoms, 160 k-points, spin-polarised): 2.0 min on 16 vCPUs (AMD EPYC).", "Together these used 56 vCPU-minutes."]}}